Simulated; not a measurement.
{"formula": "PdGeO4", "space_group": "C2/m", "property": "point defect", "of": {"defect": "N on O's site", "site": ["O", "4i", 0.3891, 0, 0.1441]}, "method": {"name": "r²SCAN+rVV10 supercell at one k-point, searched from several starting structures in PBEsol, corrected for its size, and set against HSE06's band edges", "program": "VASP 6.6.1, with our DFT code for the band edges and the permittivity, our DFT code for the search for higher spins, and pydefect 0.10.1 for the correction", "known_error": "Twenty-four acceptors' levels were 0.26 eV from measured ones on average, and mostly too deep; formation energies were 0.5 eV off for Schottky and Frenkel pairs, nearly all in halides, and a like calculation of neutral oxygen vacancies was 0.8 eV off."}, "notes": ["Only the nearest neighbours are listed, so longer bonds may be left out. In such a compound of Pd, HSE06's gap may be too wide as well as too narrow, and the levels' depths err with it. The edges' error also passes into the formation energies of charged states, and of those with a shallow or localised carrier.", "The remaining notes are on the crystal's structure and ground state.", "In our tests on compounds of Rh, Ir, Pd, Pt or Au with oxygen or a halogen, the gap in r²SCAN+rVV10 was typically 30 to 50% narrower than HSE06's, which may itself be too wide."], "caution": "Some of these results are doubtful; see the notes after them.", "values": {"host_band_gap_eV": 3.11, "stable_charges": null, "transition_levels": [{"charges": "+1/0", "above_valence_band_eV": null, "below_conduction_band_eV": null}, {"charges": "0/-1", "above_valence_band_eV": 2.18, "below_conduction_band_eV": 0.93}], "formation_energy_with_fermi_level_at_valence_band_top_eV": {"+1": null, "0": 4.31, "-1": 6.49}, "formation_energy_with_fermi_level_in_mid_gap_eV": 4.31, "growth_for_these_energies": {"chemical_potentials_from_elements_at_0_K_eV": {"N": -1.03, "O": -0.27}, "in_equilibrium_with": ["the phases into which the crystal would decompose, in its place", "N₂ gas at 1000 K and 1 bar", "solid PdO₂ (structure by analogy)", "solid Pd₂O₃ from OQMD"]}, "unpaired_electrons": {"+1": null, "0": 1, "-1": 0}, "capture_of_a_carrier": {"charge_before": -1, "captures": "hole", "zero_phonon_line_eV": 2.18, "relaxation_energy_eV": 0.53, "mean_phonon_energy_meV": 57, "huang_rhys_factor": null, "classical_barrier_to_nonradiative_capture_eV": null, "emission_peak_if_radiative_eV": 1.65, "emission_width_at_300_K_eV": 0.46}}, "structure": {"cell": {"a": 8.943, "b": 2.937, "c": 5.132, "beta": 101}, "sites": [["Pd", "2a", 0, 0, 0], ["Ge", "2d", 0, 0.5, 0.5], ["O", "4i", 0.1097, 0, 0.3792], ["O", "4i", 0.3891, 0, 0.1441]], "relaxed_in": "r²SCAN+rVV10", "starting_structure": "a calculated one from the Alexandria database"}, "ground_state": {"method": "r²SCAN+rVV10", "program": "our DFT code", "energy_above_hull_meV_per_atom": 95, "magnetic_order": "none"}, "notes_on_the_results": {"notes": ["Charges from +1 to −1 were calculated, in a supercell of 72 atoms whose images lie 9.9 Å apart. There, at one mean-value k-point, away from Γ, VASP relaxed eight defect structures with PBEsol, and then, with r²SCAN+rVV10, the best at each charge that the defect held. A relaxation stops, often at its first step in the second functional, once it is predicted to gain under 4 meV more in the first or 8 meV in the second, and that gain is counted. One that runs out of steps may have up to 50 meV left. The size correction (after Kumagai and Oba) uses a static permittivity of 3.7 to 14.9 by axis. Of two sites it is on the one that is lowest at a charge of −1, by 0.50 eV in PBEsol. Its other charges were started only there, and on another site its levels may differ.", "Aligned by the mean electrostatic potential, HSE06's valence-band top lies 0.95 eV below r²SCAN+rVV10's, and its conduction-band bottom 0.36 eV above r²SCAN+rVV10's, whose gap is 1.79 eV with the supercell's settings. Unless it is said below, a deep level stays put while those edges move, so its depth changes by that edge's shift.", "At a charge of −1, it has 1 Ge at 1.92 Å and 2 Pd at 1.97 Å, where O had 1 Ge at 1.90 Å and 2 Pd at 1.99 Å. At a charge of 0, with one unpaired electron and 67% of the atoms' spin on one N, it has 2 Pd at 1.92 Å and 1 Ge at 1.94 Å, where O had 1 Ge at 1.90 Å and 2 Pd at 1.99 Å. At a charge of +1, it has 2 Pd at 1.89 Å and 1 Ge at 1.95 Å, where O had 1 Ge at 1.90 Å and 2 Pd at 1.99 Å.", "By these energies the crystal can't form from O₂ at 1000 K and 1 bar (−1.10 eV for O), so, of the growths that its competing phases allow, the one that needs the least of that gas is taken, whether or not it is the best. These energies put the crystal 95 meV per atom above its competing phases of other formulas, so it is taken as level with them, which narrows the chemical potentials' range or fixes them.", "Where a closed shell's last filled and first empty orbitals lay close in energy and were at least partly localised, our DFT code relaxed it in r²SCAN+rVV10 both without spin and as a triplet. For the charge of +1, where they lay 0.13 eV apart, the triplet puts a hole into the valence band, and so isn't counted as a state of the defect; its total energy is 0.14 eV lower than the closed shell's. With the true, wider gap the defect might hold such a triplet, so the spin at +1 is unsure in r²SCAN+rVV10. No state with opposed spins and no net moment was sought.", "At a charge of −1 the defect can capture a hole from the valence-band top, which frees 2.18 eV. The atoms then move, by 1.3 amu^½ Å in mass-weighted distance, and give 0.53 eV to phonons, so the emission peaks at 1.65 eV. Of that relaxation, 0.18 eV is the correction for the cell's size, mostly for the ions' polarisation beyond it. The motion and its forces are only those within the cell. By the forces that set off that motion, the phonons' mean energy is 57 meV. That makes the band 0.41 eV wide at half its height in the cold, and 0.46 eV at 300 K. The classical barrier to capture and the Huang–Rhys factor are too sensitive to the small forces that were left on the initial structure to be given. Any error in HSE06's gap passes into these energies. Stiff modes rule the phonons' mean energy, so a Huang–Rhys factor made from it would be a lower bound. In our tests in GaN, this method's emission peaks were 0.15 to 0.9 eV too low.", "This method gives each carrier all of its band edge's move from r²SCAN to HSE06, or none of it, though a carrier may really take a part. Carriers that several atoms near the defect share are given none, which may leave the calculated state too low at a charge of +1. So the energy at a charge of +1 turns on that, and isn't settled. That leaves the list of stable charges and the level (+1/0) unsettled.", "No growth is in equilibrium with so unstable a crystal. Its own atoms' chemical potentials are on average 0.09 eV higher than those that are used, and one element's may be many times that, which would shift the formation energies, but not the levels.", "With two or more holes, this defect may have a lower structure than the search found, since the atoms around it can then bond or move in more ways than were tried. So the values that this is likeliest to change aren't given, and the others are for the structures that were found."]}, "run_times": {"this_property": ["Our DFT code, r²SCAN single point, 2 runs (6 atoms): 5 s (128 k-points) and 9 s (648 k-points) on 4 vCPUs (AMD EPYC).", "Our DFT code, r²SCAN single point with band energies, 3 runs (6 atoms, 128 k-points): from 6 s (bands at 45 k-points) to 8 s (bands at 235 k-points) on 4 vCPUs (AMD EPYC), summing to 20 s.", "Our DFT code, HSE06 single point with band energies (6 atoms, 128 k-points, bands at 4 k-points): 43 s on 16 vCPUs (AMD EPYC).", "Our DFT code, r²SCAN single point with band energies (6 atoms, 288 k-points, bands at 4 k-points): 7 s on 4 vCPUs (AMD EPYC).", "Our DFT code, r²SCAN DFPT Γ-point phonons, permittivity and Born charges with their ground state (6 atoms, 240 k-points, further k-points of its own for the field's response): 17 s on 16 vCPUs (AMD EPYC).", "pydefect, finite-size charge corrections, 15 runs: 2 to 4 s each on 4 vCPUs, summing to 37 s.", "Our DFT code, r²SCAN+rVV10 relaxation of a supercell's atoms, to compare its spins, 2 runs (72 atoms, 1 k-point): 78 s (3 steps) and 3.0 min (spin-polarised, 4 steps) on 4 vCPUs (Intel Xeon).", "Its runs, timed or not, include those on the perfect crystal, and any on an element, but not those behind its hull of competing phases."]}}